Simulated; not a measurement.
{"formula": "Cr2V4S9", "space_group": "C2/c", "property": "orbital make-up of the electronic states", "method": {"name": "r²SCAN, with Löwdin's projections of the states", "program": "our DFT code", "known_error": "In our tests on 61 crystals, our DFT code and VASP agreed within 0.05 eV on a centre and 1 point on a share nine times in ten, but another choice of orbitals often changes a share by 10 to 60% of itself, and typically moves a centre by 0.1 eV, or by 0.3 for an early metal's d and 0.7 for a metal's p."}, "notes": ["Our DFT code projects the states on free atoms' orbitals, made orthogonal by Löwdin's method, and our own script averages over energy, so counts and shares are approximate.", "A shell's centre is the mean energy of the middle 80% of its filled states, over all its element's atoms, and its marks are the means around their 10% and 90% points. Its count includes its share of the bonds, so a formally empty shell has one too.", "Energies are from the Fermi level, and states are counted down to −17 eV. A shell may have gaps between its marks, so its centre is a mean and needn't be a level. Weight in a distant band can pull a mark far out, and the centre too.", "Densities of states are of both spins, and are converged to about 5%, except beside narrow peaks and in dips. Those at the Fermi level are averaged over about 0.1 eV, so beside a steep edge they take in its tail.", "The rest of the states lies in shells that aren't named, such as most elements' outer s, or in no orbital, as between the atoms. Most metals' empty p shells aren't projected on, so their neighbours' counts and shares take in part of that weight.", "The remaining notes are on the crystal's structure and ground state.", "Without a U, r²SCAN can turn an insulating sulfide or selenide with moments into a metal, as r²SCAN did GaV₄S₈ in our tests, though most such metals had no gap in HSE06 either.", "r²SCAN can give a metal moments that are too large, or that the real one lacks, and can choose the wrong order."], "structure": {"cell": {"a": 10.576, "b": 5.986, "c": 16.33, "beta": 90.5}, "sites": [["Cr", "8f", 0.0018, 0.0043, 0.1558], ["V", "8f", 0.164, 0.5005, 0.1749], ["V", "8f", 0.1722, 0.4848, 0.9936], ["S", "4e", 0, 0.6876, 0.25], ["S", "8f", 0.0068, 0.3433, 0.0805], ["S", "8f", 0.1554, 0.1607, 0.2527], ["S", "8f", 0.1673, 0.1807, 0.5835], ["S", "8f", 0.1749, 0.1615, 0.9111]], "relaxed_in": "r²SCAN", "starting_structure": "a calculated one from the Alexandria database"}, "values": {"filled_shells": {"Cr 3d": {"electrons_per_atom": 4.7, "centre_eV": -2.65, "lower_mark_eV": -5.9, "upper_mark_eV": -1.0}, "V 3d": {"electrons_per_atom": 3.7, "centre_eV": -2.14, "lower_mark_eV": -5.8, "upper_mark_eV": -0.3}, "S 3p": {"electrons_per_atom": 4.7, "centre_eV": -3.57, "lower_mark_eV": -5.6, "upper_mark_eV": -1.5}}, "states_at_the_fermi_level_per_eV_per_atom": 0.4, "mean_states_per_eV_per_atom_in_ranges_from_the_fermi_level": {"−1.5 to 0 eV": 0.58, "−0.3 to 0 eV": 0.52, "0 to 0.3 eV": 0.28, "0 to 1.5 eV": 0.38}, "shares_at_the_fermi_level_percent": {"V 3d": 60, "S 3p": 32, "Cr 3d": 5, "the rest": 3}, "states_at_the_fermi_level_per_eV_per_atom_of_its_element": {"Cr 3d": 0.15, "V 3d": 0.9, "S 3p": 0.21}}, "ground_state": {"method": "r²SCAN", "program": "our DFT code", "energy_above_hull_meV_per_atom": 37, "magnetic_order": "ferromagnetic"}, "notes_on_the_results": {"notes": ["Within 1.5 eV of the Fermi level the density of states, per eV and atom and averaged over about 0.1 eV, is highest (0.83) at −1.45 eV. Within 1.5 eV of the Fermi level it is lowest (0.20) at +0.55 eV."]}, "run_times": {"this_property": ["Our DFT code, r²SCAN single point with density of states (30 atoms, 147 k-points, 676-point k-mesh for the density of states, spin-polarised): 7.8 min on 16 vCPUs (AMD EPYC)."]}}